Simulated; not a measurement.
{"formula": "Y2CBr2", "space_group": "R-3m", "property": "dielectric response", "method": {"name": "r²SCAN perturbation theory for the field, and r²SCAN+rVV10 finite displacements for the vibrations, at 0 K", "program": "dft", "known_error": "In our tests against measurements, in r²SCAN, electronic permittivities of main-group and closed-shell compounds were typically 4% too high (65 crystals), and static ones from 20 to 40 were 16% off (20, mostly measured at room temperature)."}, "notes": ["In our tests on crystals that have gaps under 1.5 eV and no Pb or Bi, the electronic permittivity was up to 40% off.", "The indices and the reflectance, at normal incidence, hold well below the gap and above the vibrations, and the polarisability is by Clausius and Mossotti's relation. A single permittivity is a mean over directions, and the single index and the reflectance follow from the mean electronic permittivity. The principal indices are listed lowest first, and the birefringence is their spread.", "Tensors have x along a and y in the plane of a and b, and a Born tensor is that of the atom at its site's listed position, with a row for each direction of the field.", "The listed frequencies are harmonic, at Γ and transverse, with each degenerate set given once. Stability away from Γ wasn't calculated.", "The remaining notes are on the crystal's structure and ground state.", "The gap in r²SCAN+rVV10 is typically 20 to 30% too narrow, by our tests."], "caution": "Some of these results are doubtful; see the notes after them.", "values": {"static_permittivity": 24.6, "electronic_permittivity": 6.72, "ionic_permittivity": 17.8, "refractive_index": 2.59, "principal_refractive_indices": [2.127, 2.798, 2.798], "birefringence": 0.671, "reflectance_below_the_gap": 0.197, "electronic_polarisability_Å3_per_formula_unit": 18.5, "static_permittivity_tensor": [[33.9, 0, 0], [0, 33.9, 0], [0, 0, 5.78]], "electronic_permittivity_tensor": [[7.83, 0, 0], [0, 7.83, 0], [0, 0, 4.52]], "born_charges_e": [{"site": "Y", "mean": 3.5, "tensor": [[4.25, 0, 0], [0, 4.25, 0], [0, 0, 2.01]]}, {"site": "C", "mean": -4.33, "tensor": [[-5.52, 0, 0], [0, -5.52, 0], [0, 0, -1.94]]}, {"site": "Br", "mean": -1.34, "tensor": [[-1.49, 0, 0], [0, -1.49, 0], [0, 0, -1.04]]}], "infrared_active_frequencies_cm-1": [109, 192, 288, 514], "permittivity_that_each_adds": [8.57, 0.23, 8.84, 0.19], "other_optical_frequencies_cm-1": [80, 130, 143, 277], "highest_polar_longitudinal_frequency_cm-1": 547}, "structure": {"cell": {"a": 3.75, "c": 29.093}, "sites": [["Y", "6c", 0, 0, 0.3791], ["C", "3a", 0, 0, 0], ["Br", "6c", 0, 0, 0.2216]], "relaxed_in": "r²SCAN+rVV10", "starting_structure": "a calculated one from the Materials Cloud three-dimensional crystals database, as copied in the data set Massive Atomic Diversity"}, "ground_state": {"method": "r²SCAN+rVV10", "program": "dft", "energy_above_hull_meV_per_atom": 0, "magnetic_order": "none"}, "notes_on_the_results": {"notes": ["The least direct gap is only 1.19 eV in r²SCAN+rVV10, whose gaps are usually too narrow, so the electronic permittivity and the figures that grow with it may be too large. In our tests r²SCAN's ε∞ was 7% above measurement in GaAs, but 29% in Cu₂O, whose band edge has d states.", "Of the 17.8 that the ions add to the mean permittivity, 8.84 comes from the vibration at 288 cm⁻¹ (kinetic energy 97% C) and 8.57 from that at 109 cm⁻¹ (53% Br and 47% Y). The polar vibrations' mean frequency, weighted by what each adds and taken over inverse squares, is 146 cm⁻¹.", "The lowest optical vibration's kinetic energy is 85% Br and 15% Y, and the highest one's 95% C.", "The structure's symmetry forbids piezoelectricity."]}, "run_times": {"this_property": ["r²SCAN+rVV10 finite-difference Γ-point phonons with their ground state (5 atoms, 242 k-points): 17 s on 16 vCPUs (AMD EPYC).", "r²SCAN DFPT permittivity and Born charges with their ground state (5 atoms, 242 k-points, further k-points of its own for the field's response): 29 s on 16 vCPUs (AMD EPYC).", "Together these used 12 vCPU-minutes."]}}